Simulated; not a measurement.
{"formula": "Mg3Ga3Sn", "space_group": "Cmmm", "property": "orbital make-up of the electronic states", "method": {"name": "r²SCAN, with Löwdin's projections of the states", "program": "our DFT code", "known_error": "In our tests on 61 crystals, our DFT code and VASP agreed within 0.05 eV on a centre and 1 point on a share nine times in ten, but another choice of orbitals often changes a share by 10 to 60% of itself, and typically moves a centre by 0.1 eV, or by 0.3 for an early metal's d and 0.7 for a metal's p."}, "notes": ["Our DFT code projects the states on free atoms' orbitals, made orthogonal by Löwdin's method, and our own script averages over energy, so counts and shares are approximate.", "A shell's centre is the mean energy of the middle 80% of its filled states, over all its element's atoms, and its marks are the means around their 10% and 90% points. Its count includes its share of the bonds, so a formally empty shell has one too.", "Energies are from the Fermi level, and states are counted down to −17 eV. A shell may have gaps between its marks, so its centre is a mean and needn't be a level. Weight in a distant band can pull a mark far out, and the centre too.", "Densities of states are of both spins, and are converged to about 5%, except beside narrow peaks and in dips. Those at the Fermi level are averaged over about 0.1 eV, so beside a steep edge they take in its tail.", "The rest of the states lies in shells that aren't named, such as most elements' outer s, or in no orbital, as between the atoms. Most metals' empty p shells aren't projected on, so their neighbours' counts and shares take in part of that weight.", "These states are calculated without spin–orbit coupling, which would split Sn 5p.", "The remaining notes are on the crystal's structure and ground state.", "r²SCAN puts grey tin, the reference for Sn, about 0.1 eV per atom too far below white tin, the metal (against the real difference in Mehl et al., arXiv:2010.07168). So a metal's formation energy can be about 0.1 eV too high for each Sn atom, as our fit to measured intermetallics also finds, with a wide scatter. That changes its energy above the hull only where elemental Sn is a competing phase."], "values": {"filled_shells": {"Ga 4s": {"electrons_per_atom": 1.5, "centre_eV": -5.85, "lower_mark_eV": -9.2, "upper_mark_eV": -1.3}, "Ga 4p": {"electrons_per_atom": 2.5, "centre_eV": -3.22, "lower_mark_eV": -7.7, "upper_mark_eV": -0.6}, "Sn 5s": {"electrons_per_atom": 1.6, "centre_eV": -7.35, "lower_mark_eV": -9.7, "upper_mark_eV": -2.6}, "Sn 5p": {"electrons_per_atom": 3.3, "centre_eV": -2.9, "lower_mark_eV": -6.6, "upper_mark_eV": -0.6}}, "states_at_the_fermi_level_per_eV_per_atom": 0.3, "mean_states_per_eV_per_atom_in_ranges_from_the_fermi_level": {"−1.5 to 0 eV": 0.36, "−0.3 to 0 eV": 0.32, "0 to 0.3 eV": 0.26, "0 to 1.5 eV": 0.33}, "shares_at_the_fermi_level_percent": {"Ga 4p": 44, "Sn 5p": 21, "Ga 4s": 17, "Sn 5s": 2, "the rest": 16}, "states_at_the_fermi_level_per_eV_per_atom_of_its_element": {"Ga 4s": 0.12, "Ga 4p": 0.31, "Sn 5s": 0.037, "Sn 5p": 0.44}}, "structure": {"cell": {"a": 9.513, "b": 9.41, "c": 6.406}, "sites": [["Mg", "4k", 0, 0, 0.2462], ["Mg", "8m", 0.25, 0.25, 0.2343], ["Ga", "4g", 0.347, 0, 0], ["Ga", "4i", 0, 0.257, 0], ["Ga", "4j", 0, 0.2734, 0.5], ["Sn", "4h", 0.2788, 0, 0.5]], "relaxed_in": "r²SCAN", "starting_structure": "a calculated one from the Alexandria database"}, "ground_state": {"method": "r²SCAN", "program": "our DFT code", "energy_above_hull_meV_per_atom": 121, "magnetic_order": "none"}, "notes_on_the_results": {"notes": ["Within 1.5 eV of the Fermi level the density of states, per eV and atom and averaged over about 0.1 eV, is highest (0.46) at the upper end of that range. Within 1.5 eV of the Fermi level it is lowest (0.26) at +0.20 eV."]}, "run_times": {"this_property": ["Our DFT code, r²SCAN single point with density of states (14 atoms, 6×6×6 k-mesh, 10×10×10 k-mesh for the density of states): 17 s on 16 vCPUs (AMD EPYC)."]}}